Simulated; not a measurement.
{"formula": "Zr6FeIn2", "space_group": "P-62m", "property": "magnetic ordering temperature, exchange couplings and magnons", "method": {"name": "r²SCAN linear response, with a classical Monte Carlo", "program": "The DFT code and UppASD 6.0.2"}, "notes": ["The spins are turned slightly, with all the electrons free to relax, and the energy is mapped on E = −Σ J e·e over pairs of unit vectors, so a positive J favours parallel spins.", "The response is on a k-mesh of 216 points, with 192 empty bands and a smearing of 0.1 eV.", "The model leaves out anisotropy, which can hold a collinear order against a small gain.", "The Curie–Weiss temperature is much rougher than an ordering temperature, and can have the wrong sign where couplings compete.", "A coupling's neighbours are the number of such pairs that an atom of its first site has, on average.", "An element's sites are numbered as they come in the structure.", "The remaining notes are on the crystal's structure and ground state.", "r²SCAN puts the magnetic metals Cr, Fe and Co too low in energy beside many of their compounds, so one that has been made can seem unstable, most of all where that element is among its competing phases.", "r²SCAN can give a metal moments that are too large, or that the real one lacks, and can choose the wrong order."], "caution": "Some of these results are doubtful; see the notes after them.", "structure": {"cell": {"a": 8.15, "c": 3.396}, "sites": [["Zr", "3f", 0.3847, 0, 0], ["Zr", "3g", 0.7573, 0, 0.5], ["Fe", "1a", 0, 0, 0], ["In", "2d", "1/3", "2/3", 0.5]], "relaxed_in": "r²SCAN", "starting_structure": "a calculated one from the Alexandria database"}, "values": {"neel_temperature_K": null, "mean_field_temperature_K": null, "curie_weiss_temperature_K": 297, "model_keeps_the_order": false, "magnon_bandwidth_meV": null, "mean_spins_within_spheres_μB": {"Fe": 1.63}, "chief_couplings": [{"pair": "Fe–Fe", "distance_Å": 3.4, "neighbours": 2, "spins": "parallel", "J_meV": 45.9}, {"pair": "Fe–Fe", "distance_Å": 6.79, "neighbours": 2, "spins": "parallel", "J_meV": 1.4}, {"pair": "Fe–Fe", "distance_Å": 8.15, "neighbours": 4, "spins": "opposed", "J_meV": -1.1}, {"pair": "Fe–Fe", "distance_Å": 8.15, "neighbours": 2, "spins": "parallel", "J_meV": -0.1}, {"pair": "Fe–Fe", "distance_Å": 8.83, "neighbours": 12, "spins": "67% opposed", "J_meV": -0.5}, {"pair": "Fe–Fe", "distance_Å": 10.61, "neighbours": 12, "spins": "67% opposed", "J_meV": -1.1}]}, "ground_state": {"method": "r²SCAN", "program": "dft", "energy_above_hull_meV_per_atom": 53, "magnetic_order": "antiferromagnetic"}, "notes_on_the_results": {"notes": ["In this calculation it is a metal. The moment on Zr2 (0.19 μB) counts as induced, and not as a spin.", "All of one atom's couplings add up to: Fe +101 meV. In such a sum each counts as positive where it favours this order. The model fades them out between 7 and 14 Å, and each sum is of the faded ones, though the chief couplings are given whole. Pairs that the crystal's symmetry relates have different couplings in this order, which no Heisenberg model on a rigid lattice would give. The couplings are therefore averaged, and then add up to: Fe +98.1 meV. In the model, parallel spins lie 11 meV per spin above this order, with the structure held.", "Cooled in UppASD, the model ends in a spiral or canted state, 1.3 meV per spin below this order. That gain is 2.7% of the cooled state's energy. In that state the Fe–Fe pairs at 8.83 Å that are parallel in this order have a mean cosine of −0.50, and the Fe–Fe pairs at 10.61 Å that are parallel in this order have a mean cosine of −0.50. That is for the averaged couplings. With those that were calculated, a small turn lowers this order's energy.", "In a classical Monte Carlo (UppASD) the cooled state orders at 121 K, against 390 K in mean field. Since that state isn't the collinear order that was calculated, neither of its temperatures is given as a value."]}, "run_times": {"this_property": ["r²SCAN single point (18 atoms, 42 k-points, spin-polarised, light settings): 36 s on 4 vCPUs (AMD EPYC).", "r²SCAN single point with exchange couplings (18 atoms, 216 k-points, spin-polarised): 34 min on 16 vCPUs (AMD EPYC).", "UppASD, classical Heisenberg Monte Carlo temperature scan with the model's ground state (2 spins and 50 couplings per cell, supercells of some thousands of spins): 62 s on 16 vCPUs (AMD EPYC).", "Together these used 9.3 vCPU-hours."]}}